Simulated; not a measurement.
{"film": "amorphous In–Ga–Zn oxide (In:Ga:Zn = 1:3:2)", "defect": "one added H", "method": "Plane-wave PAW DFT in VASP 6.6.1, with the potentials In_d, Ga_d_GW, Zn, O and H, at 450 eV, in a periodic amorphous cell of about 72 metal atoms, made self-consistent at the one k-point (¼, ¼, ¼). Each run begins with a rough one in PBEsol, which in a charged cell gives a BRMIX warning, as it starts from neutral atoms. Every run is a single point at a structure that r²SCAN relaxed in our DFT code, in a cell that a learned potential had quenched. A defect's structure is a minimum from a search about one site. It needn't be the lowest there, nor its charge the stable one. The cell has one defect for about 100 O, and a uniform background cancels any charge. Its O are matched to the perfect film's by the least movement, which also names any vacant site, and a distance from the defect is from the nearest of that site and its H. r²SCAN and LAK are meta-GGAs, and HSE06 is a screened hybrid. A quadrupole coupling, as NMR sees it, is C_Q = eQV_zz/h, where V_zz is the largest principal value in size of the electric field gradient at the nucleus, with the atoms at rest and no spin. η is that tensor's asymmetry, from 0 to 1, and near 1 the sign of C_Q means little. Q is 2.85783 for ²H, −25.58 for ¹⁷O, 772 for ¹¹⁵In, 107 for ⁷¹Ga and 122 for ⁶⁷Zn, in mb (Pyykkö, Mol. Phys. 116, 1328, 2018), the last good to 8%. The cores are frozen, so their polarisation is left out. The atoms described are any H, any hydroxyl's O, the nearest metal to any H on metal and, where electrons are trapped, the nearby metal or pair of metals whose spheres gain most s electrons in r²SCAN. Beside an H, those must also match the metals that hold the electrons in our DFT code. If that leaves no O or no metal, the most changed one is added, which is that within 4 Å whose 1s level the defect moves most, up or down. In, Ga and Zn count as bonded to O within 2.65, 2.35 and 2.5 Å, and to H within 2.45, 2.2 and 2.25, and H to O within 1.3.", "film's_making": "The film is modelled by 8 cubic, periodic and stoichiometric cells of 168 atoms, with no surface and no hydrogen of their own. A learned potential cooled each from a melt, at 10 K/ps from 1,900 to 700 K, at no pressure. r²SCAN relaxed the cells to zero pressure, though a cube keeps a shear stress of about 1 GPa, and aged them: it put a vacancy (neutral, and +2) or a proton at each O, or a hydride beside each metal atom, relaxed, undid that and relaxed again, and kept any form that was over 0.04 eV lower with no O–O or metal–metal bond. A wider search can still find lower ones. A sputtered or ALD film isn't made so, and its structure may differ.", "known_errors": "Against PySCF's r²SCAN with all electrons in 11 small molecules, the gradients at In, Ga and Zn were on average 10 to 12% too small with the usual potentials, and 2 to 4% with semicore ones, which free the next s and p shells. With either they were about 4% too small at O, and 3% too large at H. In four cells of amorphous InGaZnO₄, semicore potentials raised In's by 10%, Ga's by 9% and Zn's by 4%. No value here is corrected for that. In five defects' cells with the usual potentials, a cutoff of 600 eV or four k-points moved an element's in r²SCAN by under 1% on average. No larger cell was tried, and no second code has repeated a film.", "lab_check": "Against seven measured couplings of Zn, Ga and O in crystalline oxides and hydroxides, r²SCAN's median miss was 20%, which misses our bar of 15%, LAK's 20% and HSE06's 18%. r²SCAN's were 20 to 26% too small at three Ga, 43% at the one Zn, and up to 17% too large at three O. With semicore potentials, which we tried afterwards, its median miss was 18%. We found none at In or H, or in a film.", "series": "Quadrupole couplings: added H atoms in amorphous In–Ga–Zn oxide (In:Ga:Zn = 1:3:2)", "cell": {"name": "cell 8, site 108", "atoms_with_no_defect": "In12 Ga36 Zn24 O96", "side_Å": 12.84, "film's_density_g/cm³": 5.48}, "charge": "+1", "hydrogen_is": "a hydroxyl", "atoms_within_4_Å_of_the_defect_or_described_below,_by_their_numbers_in_this_cell,_xyz_in_Å": "H 168: 0.00 0.00 0.00; O 104: 0.22 -0.87 0.36; O 129: -0.38 1.96 0.42; Ga 28: 0.80 -1.88 -1.15; Ga 26: -1.41 1.03 1.64; Zn 69: 1.47 -0.38 1.94; O 132: 1.93 -0.45 -1.79; O 118: -0.39 1.44 -2.34; O 126: -2.71 0.15 0.62; O 73: -0.12 0.38 2.78; O 159: 2.68 0.77 0.75; Zn 49: 1.61 2.37 0.40; O 108: -0.76 -1.79 -2.22; Ga 36: -1.07 2.68 -1.14; Ga 17: 1.44 1.25 -2.49; Zn 71: -1.22 -0.09 -3.15; O 122: 0.33 -3.50 -0.20; Ga 44: 3.51 -0.28 -0.56; O 78: 2.99 -2.06 -0.07; Zn 60: -2.68 -1.97 -1.72; O 153: 2.14 2.67 -1.52; Ga 19: -1.13 -3.58 0.86; O 152: -2.74 -2.73 0.18; Ga 46: -3.32 -1.39 1.44; Zn 51: -3.69 0.92 -0.89; O 75: 2.21 -2.06 2.62", "about_this_form": ["The film doesn't go back once this defect is undone, so its changes include a lasting rearrangement."], "nuclei": [{"nucleus": "²H of atom 168", "is": "a hydroxyl's H", "neighbours_(and_how_many_O_each_metal_has)": "nearest O at 0.971 and 2.04 Å; its O has Ga at 1.91 Å (5 O), Zn at 2.07 Å (5 O)", "C_Q_MHz": {"r²SCAN": 0.276, "LAK": 0.276, "HSE06": 0.278}, "η": {"r²SCAN": 0.08, "LAK": 0.08, "HSE06": 0.07}}, {"nucleus": "¹⁷O of atom 104", "is": "a hydroxyl's O", "neighbours_(and_how_many_O_each_metal_has)": "Ga at 1.91 Å (5 O), Zn at 2.07 Å (5 O); H at 0.971 Å", "from_the_defect_Å": 0.97, "in_the_perfect_film": "Ga at 1.91 Å (4 O), Ga at 1.94 Å (5 O), Zn at 2.01 Å (4 O)", "moved_from_there_Å": 0.51, "in_the_perfect_film_in_r²SCAN": {"C_Q_MHz": 3.57, "η": 0.82}, "C_Q_MHz": {"r²SCAN": -6.45, "LAK": -6.76, "HSE06": -6.48}, "η": {"r²SCAN": 0.75, "LAK": 0.66, "HSE06": 0.78}}, {"nucleus": "⁷¹Ga of atom 19", "is": "the most changed metal within 4 Å", "neighbours": "O at 1.81, 1.83, 1.91 and 1.95 Å; nearest metal Zn at 2.96 Å", "from_the_defect_Å": 3.86, "in_the_perfect_film": "O at 1.83, 1.83, 1.91 and 2.02 Å; nearest metal Ga at 2.79 Å", "moved_from_there_Å": 0.72, "in_the_perfect_film_in_r²SCAN": {"C_Q_MHz": -22.3, "η": 0.47}, "C_Q_MHz": {"r²SCAN": -21.2, "LAK": -21.0, "HSE06": -21.9}, "η": {"r²SCAN": 0.95, "LAK": 0.95, "HSE06": 0.95}}], "other_atoms_within_4_Å": {"columns": "the atom (and its neighbours), its distance from the defect in Å, C_Q in MHz in the perfect film in r²SCAN, the same here in r²SCAN, LAK and HSE06, and η here in r²SCAN", "rows": ["O 129 (Ga2Zn) 2.04 4.99 4.70 4.38 4.87 0.42", "Ga 28 (5 O) 2.34 11.0 12.0 12.0 12.1 0.28", "Ga 26 (4 O) 2.40 -16.5 -12.3 -12.4 -12.9 0.81", "Zn 69 (5 O, was 4 O) 2.46 -9.2 8.3 8.6 8.8 0.95", "O 132 (Ga3Zn) 2.67 2.85 2.59 2.45 2.67 0.63", "O 118 (Ga2Zn) 2.78 5.98 5.97 5.63 6.14 0.40", "O 126 (Ga2Zn) 2.78 5.99 5.78 5.35 5.98 0.40", "O 73 (Ga2Zn) 2.81 5.66 5.69 5.26 5.89 0.57", "O 159 (InGaZn2) 2.88 -1.39 -1.45 -1.35 -1.53 0.37", "Zn 49 (4 O) 2.89 14.4 14.8 15.0 15.0 0.83", "O 108 (GaZn3) 2.96 1.61 1.76 1.62 1.88 0.76", "Ga 36 (4 O) 3.11 11.3 11.1 11.1 11.5 0.16", "Ga 17 (4 O) 3.13 -17.7 -18.7 -18.7 -19.5 0.79", "Zn 71 (4 O) 3.38 -18.1 -18.1 -18.4 -18.8 0.76", "O 122 (Ga3) 3.52 -3.53 4.17 -3.87 4.38 0.97", "Ga 44 (5 O) 3.56 9.8 10.4 10.3 10.8 0.39", "O 78 (InGa2) 3.64 2.89 2.90 2.73 3.04 0.70", "Zn 60 (4 O) 3.75 14.5 12.0 12.3 12.2 0.85", "O 153 (InGaZn2) 3.75 2.40 2.53 2.34 2.63 0.62", "O 152 (Ga2Zn2) 3.88 2.49 3.08 2.95 3.17 0.24", "Ga 46 (4 O) 3.88 13.2 13.2 13.2 13.9 0.46", "Zn 51 (4 O) 3.90 6.9 -6.3 -6.4 -6.5 0.89", "O 75 (Ga2Zn) 4.00 5.35 5.50 5.09 5.73 0.26"]}, "run_times": ["r²SCAN ground state, with core levels and field gradients, in VASP, 2 runs (168 to 169 atoms): 779 to 898 s each on 16 vCPUs (AMD EPYC, Intel Xeon).", "LAK ground state, with core levels and field gradients, in VASP (169 atoms): 1,024 s on 16 vCPUs (Intel Xeon).", "HSE06 ground state, with core levels and field gradients, in VASP (169 atoms): 2,571 s on 16 vCPUs (AMD EPYC)."]}